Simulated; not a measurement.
{"formula": "InN", "space_group": "P6_3mc", "property": "relaxed structure and ground state", "method": {"name": "revPBE", "program": "dft", "in_general": "The crystal is relaxed with density functional theory in a plane-wave PAW code, using revPBE, a GGA functional, with spin. DFT starts from a learned potential's guess (PET-MAD or PET-OMat) where that lies near the starting structure, and from the starting structure too where the guess goes far. A few collinear magnetic orders are tried wherever a moment survives, and the relaxation keeps the starting symmetry unless such an order lowers it. All this is at 0 K, for perfectly ordered crystals, without zero-point energy, spin–orbit coupling, a Hubbard U or long-range dispersion forces."}, "structure": {"cell": {"a": 3.602, "c": 5.822}, "sites": [["In", "2b", "1/3", "2/3", 0], ["N", "2b", "1/3", "2/3", 0.3788]], "relaxed_in": "revPBE", "starting_structure": "a measured one from the Crystallography Open Database", "before_relaxation": {"space_group": "P6_3mc", "cell": {"a": 3.533, "c": 5.693}, "sites": [["In", "2b", "1/3", "2/3", 0], ["N", "2b", "1/3", "2/3", 0.375]]}}, "values": {"volume_Å3_per_atom": 16.36, "density_g_per_cm3": 6.54, "formation_energy_eV_per_atom": 0.229, "band_gap_eV": 0.0, "magnetic_order": "none"}, "measured": ["Measured at an unlisted temperature: a = 3.533 Å and c = 5.693 Å (Juza and Hahn, Zeitschrift für anorganische und allgemeine Chemie, 1938; COD 1010169). Cells that old were often given in kX units, and so may be 0.2% too short. The relaxed volume is 6.3% larger. In the measured cell, the relaxed fractional coordinates put every atom within 0.02 Å of its measured place."], "notes_on_the_results": {"notes": ["Relaxed InN: space group P6_3mc, 4 atoms in the primitive cell, 16.36 Å³ per atom, 6.54 g/cm³", "Neighbours: In has 4 N (3 at 2.20 and 1 at 2.21 Å) [InN₄ tetrahedron]. N has 4 In (3 at 2.20 and 1 at 2.21 Å). The shortest In–In distance is 3.58 Å.", "Formation energy: 0.229 eV per atom, from tetragonal In (space group I4/mmm) and N₂ molecules.", "Magnetism: no moments survive from a start with parallel spins.", "Band gap (revPBE): none, or under 0.05 eV, as the valence and conduction bands touch or nearly do. The density of states at the Fermi level, averaged over about 0.1 eV, is under 0.02 per eV per atom."]}, "run_times": {"this_calculation": ["revPBE single point, 3 runs (4 atoms): from 2 s (600 k-points, light settings) to 9 s (196 k-points, spin-polarised) on 4 vCPUs (Intel Xeon), summing to 15 s.", "revPBE relaxation, 2 runs (4 atoms, 4 steps): 9 s (847 k-points) and 23 s (3,888 k-points) on 4 vCPUs (Intel Xeon).", "revPBE single point with band energies, 3 runs (4 atoms, 847 k-points): from 2 s (bands at 3 k-points) to 35 s (bands at 808 k-points) on 4 vCPUs (Intel Xeon), summing to 43 s.", "Together these used 6.0 vCPU-minutes."]}}